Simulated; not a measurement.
{"formula": "TaVRu2", "space_group": "P4/mmm", "property": "optical response and colour of a metal", "method": {"name": "r²SCAN", "program": "dft", "known_error": "In our tests on 21 metals, its reflectance near 633 nm missed the measured one by 4 percentage points in the median, but by 19 to 28 in copper, TiN and AuAl₂, and in an earlier test by 38 in VN."}, "notes": ["The spectrum is that of independent particles, without local fields or spin–orbit coupling. The free electrons' damping isn't calculated, but taken as 0.1 eV. The transitions between bands are smeared by 0.1 eV, and their lifetimes, which would smooth peaks and dips, are left out.", "A reflectance is a flat surface's at normal incidence, and the colour is that of its mirror reflection in daylight. They and ε are means over polarisations. The film is free-standing and has that mean ε, and the sunlight is AM1.5G. The sphere is far smaller than the wavelength, and a value for a range is a mean over photon energy. The dip is the lowest clear local minimum from 390 to 750 nm, and its place is only rough.", "The lowest plasmon is taken as the first energy at which ε₁ rises through zero with an ε₂ under 2, or under 5 if that zero is sharp. The strongest peak of energy loss can lie far higher. Over 8 eV ε₁ often grazes zero, so the plasmon can be many eV wide, and another zero could have counted. Its energy hasn't been tested against measurement."], "values": {"unscreened_plasma_energy_of_free_electrons_eV": 5.61, "least_unscreened_plasma_energy_over_polarisations_eV": 4.65, "polarisation_of_plasmon_and_onset": "across c", "lowest_plasmon_eV": 10.3, "interband_onset_eV": null, "reflectance_percent": {"450 nm": 62, "550 nm": 59, "633 nm": 58, "650 nm": 59}, "permittivity_at_633_nm": {"ε1": 7.7, "ε2": 33}, "dip_in_reflectance": {"wavelength_nm": 620, "reflectance_percent": 58}, "interband_ε2": {"0.5 eV": 43, "0.75 eV": 43, "1 eV": 38, "1.25 eV": 33, "1.5 eV": 39, "2 eV": 33, "3 eV": 32, "5 eV": 14}, "colour_CIELAB": {"L*": 81, "a*": 1, "b*": -3, "C*": 3}, "sunlight_absorbed_by_an_opaque_piece_percent": 38, "daylight_through_a_10_nm_film_percent": 12, "width_of_hyperbolic_range_eV": 0.0, "absorption_of_a_small_sphere_in_water_um2_per_um3": {"400 to 700 nm": 7.3, "700 to 1350 nm": 3.5}, "mean_interband_ε2_from_800_to_2500_nm": 38}, "structure": {"cell": {"a": 2.941, "c": 6.721}, "sites": [["Ta", "1a", 0, 0, 0], ["V", "1b", 0, 0, 0.5], ["Ru", "2h", 0.5, 0.5, 0.2821]], "relaxed_in": "r²SCAN", "starting_structure": "a calculated one from the Alexandria database"}, "ground_state": {"method": "r²SCAN", "program": "dft", "energy_above_hull_meV_per_atom": 62, "magnetic_order": "none"}, "notes_on_the_results": {"notes": ["The free electrons' plasma energy is 5.61 eV (6.0 across c and 4.7 along c). The plasmon is given for light polarised across c, where the crystal conducts best. That polarisation's ε₁ first rises through zero at 1.18 eV, but with an ε₂ of 32 that is too damped to count as a plasmon. The lowest zero that is sharp, or has little loss, is the plasmon at 10.30 eV.", "Up to 8 eV, the mean ε₂ of the transitions between bands has a local peak of 38 at 1.5 eV. For light polarised across c, the ε₂ of the transitions between bands is already over 1 at 0.3 eV, the lowest energy that is looked at, so no onset is given. A clear window, in which it stays under 1 just above the plasmon, is looked for only where the plasmon lies under 5 eV.", "At 633 nm, depending on the polarisation, it reflects 60% across c and 55% along c, a contrast of 5 points.", "The absorption of a small sphere of it in water has no strong, clear peak between 0.5 and 5 eV, but rises to 34 μm² per μm³ by 5 eV. The sphere's plasmon needs ε₁ near −3.5 and a small ε₂.", "From 0.71 eV to 1.17 eV, ε₁ is negative for one polarisation and positive for another, and that is the widest of several such stretches. But to count as hyperbolic it has to be larger in size than ε₂ in both, and no such range is 0.05 eV wide. Within that stretch it comes nearest at 0.80 eV, where ε is −17 + 52i across c and 12 + 51i along c.", "The remaining notes are on the crystal's structure and ground state.", "Another structure of this formula, one built by analogy with a form of TaMnRu₂, in space group Fm-3m, lies 16 meV per atom below the crystal."]}, "run_times": {"this_property": ["r²SCAN single point with independent-particle optics (4 atoms, 968 k-points, 484-point k-mesh for the optics, 69 bands, k·p interpolation between the k-points): 41 s on 4 vCPUs (AMD EPYC)."]}}